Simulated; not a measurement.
{"formula": "Ca2Al2Hf2O9", "space_group": "Pbcn", "property": "point defect", "of": {"defect": "Ca vacancy"}, "method": {"name": "r²SCAN supercell at one k-point, searched from several starting structures in PBEsol, corrected for its size, and set against HSE06's band edges", "program": "VASP 6.6.1, with our DFT code for the band edges and the permittivity, and pydefect 0.10.1 for the correction", "known_error": "This sort of defect wasn't checked systematically, but donors' levels deeper than 0.1 eV were 0.4 eV from measured ones on average, and anion vacancies' 0.6 eV, and localised holes were up to 0.8 eV too deep; formation energies were 0.5 eV off for Schottky and Frenkel pairs, nearly all in halides, and a like calculation of neutral oxygen vacancies was 0.8 eV off."}, "notes": ["Charges from +4 to −2 were calculated, in a supercell of 120 atoms whose images lie 10.6 Å apart. There, at one mean-value k-point, away from Γ, VASP relaxed 62 defect structures with PBEsol, and then, with r²SCAN, the best at each charge that the defect held. A relaxation stops, often at its first step in the second functional, once it is predicted to gain under 4 meV more in the first or 8 meV in the second, and that gain is counted. One that runs out of steps may have up to 50 meV left. The size correction (after Kumagai and Oba) uses a static permittivity of 10.1 to 13.8 by axis.", "At a charge of 0 or above, the vacancy's holes can bond the anions around it in many ways. So further starting structures brought those anions together, or moved one towards the empty site. The most promising new structures, if any, were also relaxed in r²SCAN, and count where it finds them clearly lower. A still lower one isn't ruled out.", "The remaining notes are on the crystal's structure and ground state.", "The gap in r²SCAN is typically 20 to 30% too narrow, by our tests."], "caution": "Some of these results are doubtful; see the notes after them.", "values": {"host_band_gap_eV": 6.84, "stable_charges": null, "transition_levels": [{"charges": "0/-1", "above_valence_band_eV": null, "below_conduction_band_eV": null}, {"charges": "-1/-2", "above_valence_band_eV": 1.95, "below_conduction_band_eV": 4.9, "kind": "hole localised at the defect"}], "formation_energy_with_fermi_level_at_valence_band_top_eV": {"+2": 3.34, "0": null, "-1": 5.41, "-2": 7.36}, "formation_energy_with_fermi_level_in_mid_gap_eV": 0.52, "growth_for_these_energies": {"favours_the_defect": "most", "chemical_potentials_from_elements_at_0_K_eV": {"Ca": -5.85}, "in_equilibrium_with": ["O₂ gas at 1000 K and 1 bar", "solid Al₂O₃ from the Materials Project", "solid HfO₂ from the Materials Project"]}, "opposite_growth": {"chemical_potentials_from_elements_at_0_K_eV": {"Ca": -1.2}, "in_equilibrium_with": ["solid CaHfO₃ from the Materials Project", "solid HfAl₂ from the Materials Project", "solid CaAl₂O₄ from the Materials Project"], "adds_to_formation_energy_eV": 4.65}, "unpaired_electrons": {"-1": 1, "-2": 0}, "capture_of_a_carrier": {"charge_before": -1, "captures": "electron", "zero_phonon_line_eV": 4.9, "relaxation_energy_eV": 1.35, "mean_phonon_energy_meV": 61, "huang_rhys_factor": 22.1, "classical_barrier_to_nonradiative_capture_eV": 2.34, "emission_peak_if_radiative_eV": 3.55, "emission_width_at_300_K_eV": 0.74}}, "structure": {"cell": {"a": 9.074, "b": 5.53, "c": 14.904}, "sites": [["Ca", "8d", 0.0643, 0.1392, 0.1442], ["Al", "8d", 0.1586, 0.3073, 0.528], ["Hf", "8d", 0.1537, 0.3587, 0.8326], ["O", "4c", 0, 0.4816, 0.25], ["O", "8d", 0.0125, 0.2318, 0.9266], ["O", "8d", 0.1636, 0.3108, 0.4095], ["O", "8d", 0.1645, 0.0309, 0.7724], ["O", "8d", 0.2279, 0.4227, 0.0723]], "relaxed_in": "r²SCAN", "starting_structure": "a guess, made by putting other elements into another crystal's structure, and relaxing or resizing it with learned potentials"}, "ground_state": {"method": "r²SCAN", "program": "our DFT code", "energy_above_hull_meV_per_atom": 0, "magnetic_order": "none"}, "notes_on_the_results": {"notes": ["Aligned by the mean electrostatic potential, HSE06's valence-band top lies 0.75 eV below r²SCAN's, and its conduction-band bottom 0.37 eV above r²SCAN's, whose gap is 5.72 eV with the supercell's settings. These values leave out spin–orbit coupling, which hardly changes the ground state's gap. Unless it is said below, a deep level stays put while those edges move, so its depth changes by that edge's shift.", "At the level (−1/−2) the hole is localised on a single O (one with 1 Al and 1 Hf neighbours). Its energy is taken from the orbital that it empties, in the distorted cell with that orbital filled, since r²SCAN would spread it out, and moves with the valence-band top from r²SCAN to HSE06.", "At a charge of −2, its 7 nearest O (at first 2.32 to 2.60 Å away) move by 0.1 to 0.3 Å outwards. At a charge of +2, one O atom nearby moves 2.1 Å, into the empty site, and then has 2 O at 1.44 to 1.55 Å. At a charge of −1 the defect has the localised hole. 81% of its orbital is on one O. The O's bond to Al, of 1.73 Å, lengthens by 0.07 Å, and its bond to Hf, of 1.99 Å, lengthens by 0.21 Å.", "At a charge of +4 it or the atoms near it can rearrange, but the best such structure that was found misses being stable by 0.55 eV where it comes nearest: one O atom nearby moves 2.2 Å, into the empty site, and then has 2 O at 1.41 to 1.57 Å, and 5 atoms have between them formed 3 O–O bonds of 1.41 to 1.57 Å.", "At a charge of −1 the defect can capture an electron from the conduction-band bottom, which frees 4.90 eV. The atoms then move, by 3.0 amu^½ Å in mass-weighted distance, and give 1.35 eV to phonons, so the emission peaks at 3.55 eV. Of that relaxation, 0.33 eV is the correction for the cell's size, mostly for the ions' polarisation beyond it. The motion and its forces are only those within the cell. By the forces that set off that motion, the phonons' mean energy is 61 meV, and so the Huang–Rhys factor is 22. That makes the band 0.68 eV wide at half its height in the cold, and 0.74 eV at 300 K. The two states' parabolas cross 2.3 eV up, which is the classical barrier to capture without light. Any error in HSE06's gap passes into these energies. Stiff modes rule the phonons' mean energy, so the Huang–Rhys factor is a lower bound. The electron is taken from its band's edge, though by this method it first traps itself in this crystal, by 0.68 eV, which would lower the zero-phonon line by as much. In our tests in GaN, this method's emission peaks were 0.15 to 0.9 eV too low.", "These further numbers aren't settled. States at a charge of +1 and 0 aren't counted, since this method can't put a further, loosely held hole on the same footing as the trapped first one. If they are counted, then by r²SCAN's own states, at +4, +2, +1, 0, −1 and −2, without the trapped one, the metastable (0/−1) lies 0.19 eV above the valence-band top, (+2/−1) lies 0.88 eV above the valence-band top and the metastable (+2/+1) lies 0.88 eV above the valence-band top. A carrier in a wide orbital is counted from its band edge there, and moves with it from r²SCAN to HSE06. The energy of so spread a hole depends on the cell. At its one k-point, the perfect crystal's highest filled level lies 0.02 eV below the valence-band top.", "By this method a hole also traps itself in the perfect crystal, by 0.85 eV, so no more than the rest of its depth binds it to the defect. Whether a charge more positive than 0 is stable isn't known, since that turns on an energy that this method can't give.", "These numbers aren't settled, and are only for information. The charges that came out stable are +2, −1 and −2. With the Fermi level at the valence-band top, the formation energy came out at 3.89 eV at a charge of +4 and 5.21 eV or less at 0. A bound isn't a run's energy, but that of the next charge with a weakly bound carrier added. Counted from the valence-band top, the runs put the level (+2/−1) at 0.69 eV.", "O₂ is taken as no richer than at 1000 K and 1 bar, and all else is at 0 K. With the Fermi level less than 3.16 eV below the conduction-band bottom its energy is below zero, so it would form until it had pushed the Fermi level back.", "Only the nearest neighbours are listed, so longer bonds may be left out. HSE06 often makes so wide a gap too narrow, by a few tenths of an eV or, in the widest, by over 2 eV, so levels may lie further from one edge or both than is given, and one just inside the true gap may be missed. The edges' error also passes into the formation energies of charged states, and of those with a shallow or localised carrier."]}, "run_times": {"this_property": ["Our DFT code, HSE06 single point with band energies (60 atoms, 8 k-points, bands at 2 k-points): 2.5 min on 32 vCPUs (AMD EPYC).", "Our DFT code, r²SCAN single point with band energies (60 atoms, 30 k-points, bands at 4 k-points): 24 s on 16 vCPUs (Intel Xeon).", "Our DFT code, r²SCAN DFPT Γ-point phonons, permittivity and Born charges with their ground state (60 atoms, 12 k-points, further k-points of its own for the field's response): 6.5 min on 16 vCPUs (Intel Xeon).", "pydefect, finite-size charge corrections, 56 runs: 2 to 6 s each on 4 vCPUs, summing to 2.6 min.", "Its runs, timed or not, include those on the perfect crystal, and any on an element, but not those behind its hull of competing phases."]}}